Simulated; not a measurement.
{"formula": "Tl2PbHfS4", "space_group": "C2/c", "property": "relaxed structure and formation energy", "method": {"name": "r²SCAN+rVV10", "program": "dft", "known_error": "On compounds with a large volume per atom in our tests, it missed measured formation enthalpies by 0.06 eV per atom and volumes by 1.7% on average. Its competing phases and elements may have used one too. Put on one zero, their energies agreed within 0.13 meV per atom in nine of ten, but about one magnetic run in fifty ended in another state."}, "notes": ["A learned potential took the relaxation's first steps, and DFT finished it. No distortion of lower symmetry was looked for, except any that an order of spins or orbitals brings, so the crystal may be unstable against one.", "The values with spin–orbit coupling rest on a further run, with no atom moved. All the others leave it out. In our tests on four compounds of Pb, formation energies lay 0.12 eV per atom below measured enthalpies on average without the coupling, and 0.03 below with it.", "The hull is built from a list of measured and predicted phases of these elements, in the same method. Most of those were relaxed by a learned potential and then loosely by DFT, which in a few left the potential's cell as it was.", "In our tests the cohesive energies of 22 transition metals missed by 0.4 eV per atom on average, and a compound carries its elements' errors in proportion.", "Without spin–orbit coupling, which lowers free atoms of Tl, Pb, Bi and Po, the cohesive energy is too high.", "A label such as S1 counts that element's sites, in the structure's order.", "Our list of phases has no other structure of this formula, so none was compared.", "Without spin–orbit coupling, the gap in r²SCAN+rVV10 of a compound of Pb, Bi or Po can be far wider than the real one, as it is in PbTe and Bi₂Te₃.", "With spin–orbit coupling a gap in r²SCAN+rVV10 is usually too narrow, so it needn't be nearer the real one than the gap without."], "values": {"formation_energy_eV_per_atom": -1.057, "energy_above_hull_meV_per_atom": 0, "cohesive_energy_eV_per_atom": 4.41, "band_gap_eV": 1.05, "gap_is_direct": false, "least_direct_gap_eV": 2.01, "density_g_per_cm3": 7.59, "volume_Å3_per_atom": 25.24, "magnetic_order": "none", "formation_energy_with_spin_orbit_eV_per_atom": -0.987, "band_gap_with_spin_orbit_eV": 0.81, "least_direct_gap_with_spin_orbit_eV": 1.76, "dimensions_of_bonding": 3, "is_polar": false, "nearest_neighbours_Å": {"Hf–S": 2.52, "Pb–S": 2.92, "Tl–S": 3.03}, "neighbours": {"Tl": "6 S at 3.03 to 3.34 Å and 1 Tl at 3.72 Å [TlS₆ octahedron, uneven bonds, angles 69 to 110°]", "Pb": "6 S (2 at 2.92, 2 at 2.94 and 2 at 2.97 Å) [PbS₆ octahedron, angles 74 to 104°]", "Hf": "6 S (2 at 2.52, 2 at 2.57 and 2 at 2.61 Å) [HfS₆ octahedron, angles 82 to 95°]", "S1": "2 Hf at 2.57 and 2.61 Å (98° apart), 1 Pb at 2.92 Å and 3 Tl (1 at 3.11, 1 at 3.25 and 1 at 3.28 Å)", "S2": "1 Hf at 2.52 Å, 2 Pb at 2.94 and 2.97 Å and 3 Tl (1 at 3.03, 1 at 3.11 and 1 at 3.34 Å)"}, "shortest_distances_of_other_pairs_Å": {"Hf–Hf": 3.91, "Pb–Pb": 3.92, "Pb–Hf": 3.97}, "lowest_mixture_of_other_formulas": [{"formula": "Tl2HfS3", "space_group": "P2_1/m", "share_of_atoms": 0.75, "formation_energy_eV_per_atom": -1.174, "structure_is_by_analogy": true}, {"formula": "PbS", "space_group": "Fm-3m", "share_of_atoms": 0.25, "formation_energy_eV_per_atom": -0.671, "structure_is_from": "the Materials Project"}], "energy_above_that_mixture_meV_per_atom": -9}, "measured": ["Measured at 296 K: a = 15.469 Å, b = 8.226 Å, c = 6.710 Å and β = 109.27° (Sankar et al., Inorganic Chemistry, 2013; COD 4337051). The relaxed volume is 0.2% larger. In the measured cell, the relaxed fractional coordinates put every atom within 0.01 Å of its measured place.", "Measured: volume 25.19 Å³/atom (296 K, diffraction)."], "structure": {"cell": {"a": 15.463, "b": 8.229, "c": 6.722, "beta": 109.24}, "sites": [["Tl", "8f", 0.2491, 0.1257, 0.2307], ["Pb", "4e", 0, 0.8769, 0.25], ["Hf", "4e", 0, 0.3791, 0.25], ["S", "8f", 0.0958, 0.3976, 0.0029], ["S", "8f", 0.1068, 0.1639, 0.4635]], "relaxed_in": "r²SCAN+rVV10", "before_relaxation": {"source": "a measured one from the Crystallography Open Database", "space_group": "C2/c", "cell": {"a": 15.469, "b": 8.226, "c": 6.71, "beta": 109.27}, "sites": [["Tl", "8f", 0.2492, 0.1255, 0.2305], ["Pb", "4e", 0, 0.8768, 0.25], ["Hf", "4e", 0, 0.3791, 0.25], ["S", "8f", 0.0958, 0.3981, 0.0028], ["S", "8f", 0.1069, 0.1635, 0.4638]]}}, "notes_on_the_results": {"notes": ["Through its 6 S, Tl shares edges with 6 Tl, 3 Pb and 3 Hf, and corners with 3 Pb and 3 Hf. Through its 6 S, Pb shares edges with 6 Tl, 2 Pb and 4 Hf, and corners with 6 Tl. Through its 6 S, Hf shares edges with 6 Tl, 4 Pb and 2 Hf, and corners with 6 Tl.", "The formation energy is relative to hcp Tl, fcc Pb, hcp Hf and orthorhombic S₈.", "The relaxed crystal is itself among the listed phases, and the Materials Project or the COD lists a sample in its space group.", "No moments survive from a start with parallel spins.", "The band gap is indirect, from the zone-boundary point k = (1, 0, 0) to Γ. The least direct gap lies at Γ. Here k is in the reciprocal axes of the conventional cell."]}, "run_times": {"relaxation_and_ground_state": ["r²SCAN+rVV10 single point, 2 runs (16 atoms, 24 k-points): 13 s and 26 s (spin-polarised) on 4 vCPUs (AMD EPYC).", "r²SCAN+rVV10 relaxation, 2 runs (16 atoms): 8 s (24 k-points, 7 steps) and 18 s (120 k-points, 4 steps) on 16 vCPUs (AMD EPYC).", "r²SCAN+rVV10 single point with band energies, 2 runs (16 atoms, 24 k-points): 9 s (bands at 47 k-points) and 17 s (bands at 76 k-points) on 16 vCPUs (AMD EPYC).", "r²SCAN+rVV10+SOC single point with band energies, 2 runs (16 atoms, 24 k-points): 17 s (bands at 10 k-points) and 36 s (with a search for the band edges over many further k-points) on 16 vCPUs (AMD EPYC).", "Together these used 31 vCPU-minutes."]}}